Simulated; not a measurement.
{"formula": "RbNaCa2Nb4O13", "space_group": "P4/mmm", "property": "effective masses", "method": {"name": "r²SCAN without spin–orbit coupling or phonons, as the bare bands' conductivity masses, averaged over each edge's carriers at 300 K", "program": "The DFT code and BoltzTraP2 26.3.1", "known_error": "We have no test on bands as narrow as its holes', whose masses depend strongly on the functional, and whose real carriers often hop as small polarons, while in our tests the electrons' masses of 12 semiconductors were 8% off HSE06's."}, "notes": ["A carrier's mass is the harmonic mean over directions.", "The distance to the next band is the least at one k-point, among the states within 0.1 eV of the edge.", "Values are capped at 50 mₑ. A heavier mass is only rough, and the interpolation's noise can make it far too light.", "The remaining notes are on the crystal's structure and ground state.", "The gap in r²SCAN is typically 20 to 30% too narrow, by our tests."], "values": {"electron_mass_mₑ": 0.46, "electron_masses_by_direction_mₑ": {"in the ab plane": 0.31, "along c": "over 50"}, "electron_density_of_states_mass_mₑ": 0.95, "effective_density_of_conduction_states_at_300_K_per_cm3": 2.3e+19, "conduction_bottom_at": "Γ", "distance_to_the_next_conduction_band_eV": 0.02, "hole_mass_mₑ": 3.5, "hole_masses_by_direction_mₑ": {"in the ab plane": 2.4, "along c": "over 50"}, "hole_density_of_states_mass_mₑ": 8.9, "effective_density_of_valence_states_at_300_K_per_cm3": 6.7e+20, "valence_top_at": "M", "distance_to_the_next_valence_band_eV": 0.0}, "structure": {"cell": {"a": 3.921, "c": 18.962}, "sites": [["Rb", "1a", 0, 0, 0], ["Na", "1b", 0, 0, 0.5], ["Ca", "2g", 0, 0, 0.2787], ["Nb", "2h", 0.5, 0.5, 0.1728], ["Nb", "2h", 0.5, 0.5, 0.3945], ["O", "1d", 0.5, 0.5, 0.5], ["O", "2h", 0.5, 0.5, 0.0796], ["O", "2h", 0.5, 0.5, 0.2933], ["O", "4i", 0, 0.5, 0.1953], ["O", "4i", 0, 0.5, 0.3937]], "relaxed_in": "r²SCAN", "starting_structure": "a calculated one from the Materials Project"}, "ground_state": {"method": "r²SCAN", "program": "dft", "energy_above_hull_meV_per_atom": 41, "magnetic_order": "none"}, "notes_on_the_results": {"notes": ["Electrons, whose edge lies at Γ: 0.31 mₑ in the ab plane and over 100000 along c, with a harmonic mean of 0.46. Their density-of-states mass, with all bands and valleys, is 0.95 mₑ. At the edge's own wavevector, the next band lies 0.03 eV higher. Among the states within 0.1 eV of the edge, that vertical distance falls to about 0.02 eV.", "Holes, whose edge lies at M: 2.35 mₑ in the ab plane and 730 along c, with a harmonic mean of 3.51. Their density-of-states mass, with all bands and valleys, is 8.95 mₑ. Two bands meet at the edge, to within 5 meV."]}, "run_times": {"this_property": ["r²SCAN single point with band energies, 6 runs (21 atoms, 32 k-points): from 10 s (bands at 40 k-points) to 52 s (bands at 320 k-points) on 16 vCPUs, summing to 2.2 min.", "r²SCAN single point with band energies (21 atoms, 32 k-points, bands at 2 k-points): 14 s on 4 vCPUs (Intel Xeon).", "BoltzTraP2, band interpolation and Boltzmann transport (21 atoms, 12 bands, 485 irreducible k-points): 19 s on 4 vCPUs (AMD EPYC).", "Together these used 38 vCPU-minutes."]}}